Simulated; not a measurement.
{"formula": "BaAu2P4", "space_group": "Fddd", "property": "point defect", "of": {"defect": "Si on P's site"}, "method": {"name": "r²SCAN supercell at one k-point, searched from several starting structures in PBEsol, corrected for its size, and set against HSE06's band edges", "program": "VASP 6.6.1, with our DFT code for the band edges and the permittivity, and pydefect 0.10.1 for the correction", "known_error": "Twenty-four acceptors' levels were 0.26 eV from measured ones on average, and mostly too deep; formation energies were 0.5 eV off for Schottky and Frenkel pairs, nearly all in halides, and a like calculation of neutral oxygen vacancies was 0.8 eV off."}, "notes": ["Charges from +1 to −1 were calculated, in a supercell of 56 atoms whose images lie 11.1 Å apart. There, at one mean-value k-point, away from Γ, VASP relaxed seven defect structures with PBEsol, and then, with r²SCAN, the best at each charge that the defect held. A relaxation stops, often at its first step in the second functional, once it is predicted to gain under 4 meV more in the first or 8 meV in the second, and that gain is counted. One that runs out of steps may have up to 50 meV left. The size correction (after Kumagai and Oba) uses a static permittivity of 14 to 24 by axis.", "Only the nearest neighbours are listed, so longer bonds may be left out."], "caution": "Some of these results are doubtful; see the notes after them.", "structure": {"origin_choice": 2, "cell": {"a": 6.456, "b": 9.061, "c": 22.313}, "sites": [["Ba", "8a", 0.125, 0.125, 0.125], ["Au", "16g", 0.125, 0.125, 0.2892], ["P", "32h", 0.0638, 0.0116, 0.546]], "relaxed_in": "r²SCAN", "starting_structure": "a measured one from the Crystallography Open Database"}, "values": {"host_band_gap_eV": 0.69, "stable_charges": [0, -1], "transition_levels": [{"charges": "0/-1", "above_valence_band_eV": 0.27, "below_conduction_band_eV": 0.41}], "formation_energy_with_fermi_level_at_valence_band_top_eV": {"+1": 1.33, "0": 1.17, "-1": 1.44}, "formation_energy_with_fermi_level_in_mid_gap_eV": 1.1, "growth_for_these_energies": {"favours_the_defect": "most", "chemical_potentials_from_elements_at_0_K_eV": {"Si": -0.29, "P": -0.27}, "in_equilibrium_with": ["solid BaAuP from the Materials Project", "solid AuSiP from the Materials Project", "solid BaSiP₂ from Alexandria"]}, "unpaired_electrons": {"0": 1, "-1": 0}, "capture_of_a_carrier": {"charge_before": 0, "captures": "electron", "zero_phonon_line_eV": 0.41, "relaxation_energy_eV": 0.25, "mean_phonon_energy_meV": 26, "huang_rhys_factor": 9.5, "classical_barrier_to_nonradiative_capture_eV": 0.03, "emission_peak_if_radiative_eV": null, "emission_width_at_300_K_eV": null}}, "ground_state": {"method": "r²SCAN", "program": "our DFT code", "energy_above_hull_meV_per_atom": 0, "magnetic_order": "none"}, "notes_on_the_results": {"notes": ["Aligned by the mean electrostatic potential, HSE06's valence-band top lies 0.24 eV below r²SCAN's, and its conduction-band bottom 0.01 eV below r²SCAN's, whose gap is 0.46 eV with the supercell's settings. These values leave out spin–orbit coupling, which widens the ground state's gap by 0.05 eV. Unless it is said below, a deep level stays put while those edges move, so its depth changes by that edge's shift.", "No positive state was found to be stable in the gap (though the crossing (+1/0) lies only 0.17 eV inside the valence band).", "At a charge of −1, it has 2 P at 2.28 Å and 1 Au at 2.39 Å, where P had 2 P at 2.21 Å and 1 Au at 2.36 Å. At a charge of 0, with one unpaired electron and 40% of the atoms' spin on one Si, it has 2 P at 2.23 to 2.26 Å and 1 Au at 2.36 Å, where P had 2 P at 2.21 Å and 1 Au at 2.36 Å.", "At a charge of 0 the defect can capture an electron from the conduction-band bottom, which frees 0.41 eV. The atoms then move, by 2.9 amu^½ Å in mass-weighted distance, and give 0.25 eV to phonons, so the emission peaks at 0.17 eV. Of that relaxation, 0.06 eV is the correction for the cell's size, mostly for the ions' polarisation beyond it. The motion and its forces are only those within the cell. By the forces that set off that motion, the phonons' mean energy is 26 meV, and so the Huang–Rhys factor is 9.5. That makes the band 0.19 eV wide at half its height in the cold, and 0.28 eV at 300 K. The two states' parabolas cross 0.03 eV up, which is the classical barrier to capture without light. Any error in HSE06's gap passes into these energies. Stiff modes rule the phonons' mean energy, so the Huang–Rhys factor is a lower bound. By these energies so much of what the capture frees goes to phonons that it would hardly give light, so its peak and width are only for information. In our tests in GaN, this method's emission peaks were 0.15 to 0.9 eV too low.", "The remaining notes are on the crystal's structure and ground state.", "In r²SCAN, a gap as narrow as this crystal's is often half the real one, or less."]}, "run_times": {"this_property": ["Our DFT code, r²SCAN single point (14 atoms, 32 k-points): 8 s on 4 vCPUs (AMD EPYC).", "Our DFT code, HSE06 single point with band energies (14 atoms, 63 k-points, bands at 5 k-points): 3.9 min on 16 vCPUs (AMD EPYC).", "Our DFT code, r²SCAN single point with band energies (14 atoms, 72 k-points, bands at 4 k-points): 14 s on 4 vCPUs (AMD EPYC).", "Our DFT code, r²SCAN DFPT Γ-point phonons, permittivity and Born charges with their ground state (14 atoms, 96 k-points, 280-point k-mesh for the density and further k-points of its own for the field's response): 2.0 min on 16 vCPUs (AMD EPYC).", "Our DFT code, r²SCAN DFPT Γ-point phonons with their ground state (14 atoms, 297 k-points): 1.8 min on 16 vCPUs (AMD EPYC).", "pydefect, finite-size charge corrections, 8 runs: 2 to 3 s each on 4 vCPUs (AMD EPYC), summing to 19 s.", "Its runs, timed or not, include those on the perfect crystal, and any on an element, but not those behind its hull of competing phases."]}}